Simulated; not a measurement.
{"formula": "PtSbTe", "space_group": "Pmn2_1", "property": "relaxed structure and formation energy", "method": {"name": "r²SCAN+rVV10", "program": "our DFT code"}, "notes": ["A learned potential took the relaxation's first steps, and DFT finished it. No distortion of lower symmetry was looked for, except any that an order of spins or orbitals brings, so the crystal may be unstable against one.", "The values with spin–orbit coupling rest on a further run, with no atom moved. All the others leave it out. In our tests on six compounds, our DFT code and VASP differed by 0.01 eV per atom on average in the coupling's effect on the formation energy.", "The hull is built from a list of measured and predicted phases of these elements, in the same method. Most of those were relaxed by a learned potential and then loosely by DFT, which in a few left the potential's cell as it was.", "In our tests the cohesive energies of 22 transition metals missed by 0.4 eV per atom on average, and a compound carries its elements' errors in proportion.", "The states at the Fermi level are averaged over about 0.1 eV.", "The formation energy is relative to fcc Pt, rhombohedral Sb and trigonal Te."], "structure": {"cell": {"a": 4.159, "b": 5.464, "c": 6.536}, "sites": [["Pt", "2a", 0, 0.2373, 0], ["Sb", "2a", 0, 0.0308, 0.3692], ["Te", "2a", 0, 0.4639, 0.6297]], "relaxed_in": "r²SCAN+rVV10", "before_relaxation": {"source": "a calculated one from the Alexandria database", "space_group": "Pmn2_1", "cell": {"a": 4.214, "b": 5.52, "c": 6.582}, "sites": [["Pt", "2a", 0, 0.2393, 0], ["Sb", "2a", 0, 0.0285, 0.3692], ["Te", "2a", 0, 0.4649, 0.6289]]}}, "values": {"formation_energy_eV_per_atom": -0.409, "energy_above_hull_meV_per_atom": 70, "cohesive_energy_eV_per_atom": 4.22, "band_gap_eV": 0.0, "states_at_fermi_level_per_eV_per_atom": 0.52, "unenhanced_sommerfeld_coefficient_mJ_per_K2_per_mol_of_atoms": 1.23, "density_g_per_cm3": 9.94, "volume_Å3_per_atom": 24.75, "magnetic_order": "none", "formation_energy_with_spin_orbit_eV_per_atom": -0.381, "band_gap_with_spin_orbit_eV": 0.0, "states_at_fermi_level_with_spin_orbit_per_eV_per_atom": 0.55, "dimensions_of_bonding": 3, "is_polar": true, "nearest_neighbours_Å": {"Pt–Sb": 2.66, "Pt–Te": 2.72}, "neighbours": {"Pt": "3 Sb (1 at 2.66 and 2 at 2.68 Å) and 3 Te (1 at 2.72 and 2 at 2.78 Å)", "Sb": "3 Pt (1 at 2.66 and 2 at 2.68 Å) and 1 Te at 2.92 Å [1 more Te at 3.53 Å]", "Te": "3 Pt (1 at 2.72 and 2 at 2.78 Å) and 1 Sb at 2.92 Å [TePt₃Sb tetrahedron, angles 97 to 123°]"}, "shortest_distances_of_other_pairs_Å": {"Sb–Sb": 3.89}, "lowest_mixture_of_other_formulas": [{"formula": "PtSb2", "space_group": "Pa-3", "share_of_atoms": 0.5, "formation_energy_eV_per_atom": -0.53, "structure_is_from": "the Materials Project"}, {"formula": "PtTe2", "space_group": "P-3m1", "share_of_atoms": 0.5, "formation_energy_eV_per_atom": -0.427, "structure_is_from": "the Materials Project"}], "energy_above_that_mixture_meV_per_atom": 70}, "notes_on_the_results": {"notes": ["Through its 3 Te, Pt shares corners with 6 Pt (Pt–Te–Pt 97 to 123°). That count leaves out Sb.", "Another structure of this formula, one from the Materials Project in space group P2_13, lies 21 meV per atom below the crystal. That structure has a formation energy of −0.430 eV per atom and 23.6 Å³ per atom, and is listed with 12 atoms in its primitive cell. On its own mesh of k-points, that structure's gap is zero in r²SCAN+rVV10.", "No lower state came from starting with parallel or opposed spins."], "on_the_method": {"known_error": "On compounds with a large volume per atom in our tests, it missed measured formation enthalpies by 0.06 eV per atom and volumes by 1.7% on average. Its competing phases and elements may have used any of our builds. Put on one zero, their energies agreed within 0.13 meV per atom in nine of ten, but about one magnetic run in fifty ended in another state."}}, "run_times": {"relaxation_and_ground_state": ["The learned potential PET-MAD, first guess at the structure, which DFT may not use (6 atoms): 11 s on 4 vCPUs (AMD EPYC).", "Our DFT code, r²SCAN+rVV10 single point, 8 runs (6 atoms): from 11 s (224 k-points, light settings) to 22 s (588 k-points) on 4 vCPUs (AMD EPYC), summing to 2.1 min.", "Our DFT code, r²SCAN+rVV10 single point, 5 runs (spin-polarised, light settings): from 11 s (6 atoms, 224 k-points) to 13 s (12 atoms, 120 k-points) on 16 vCPUs (AMD EPYC), summing to 59 s.", "Our DFT code, r²SCAN+rVV10 relaxation (6 atoms, 240 k-points, 7 steps): 13 s on 16 vCPUs (AMD EPYC).", "Our DFT code, r²SCAN+rVV10 single point with band energies (6 atoms, 300 k-points, bands at 270 k-points): 13 s on 16 vCPUs (AMD EPYC).", "Our DFT code, r²SCAN+rVV10 single point with density of states (6 atoms, 180 k-points, 1,440-point k-mesh for the density of states): 10 s on 16 vCPUs (AMD EPYC).", "Our DFT code, r²SCAN+rVV10+SOC single point with density of states (6 atoms, 180 k-points, 1,440-point k-mesh for the density of states): 35 s on 16 vCPUs (AMD EPYC).", "Together these used 44 vCPU-minutes."]}}